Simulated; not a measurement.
{"formula": "NaAg2F4", "space_group": "I4_1/amd", "property": "band gap", "method": {"name": "HSE06, without phonons or spin–orbit coupling", "program": "dft", "known_error": "In our tests HSE06 and r²SCAN disagreed on which magnets are half-metals, as on Co₂MnSi and Co₂FeSi, and we have no test of one spin's gap against measurement."}, "notes": ["HSE06 exaggerates a metal's splitting of the spins, and can make a half-metal of one that really has no such gap, or no moments.", "The calculation keeps the crystal's symmetry, so it could miss a gap that needs orbitals or charges to order, or atoms to pair.", "The remaining notes are on the crystal's structure and ground state.", "Without a U, r²SCAN can turn an insulating oxide or halide with moments into a metal.", "r²SCAN can give a metal moments that are too large, or that the real one lacks, and can choose the wrong order."], "caution": "The crystal's structure or ground state is in some doubt; see the notes after the results.", "values": {"band_gap_eV": 0.0, "gap_of_one_spin_eV": 4.06, "sizes_of_the_largest_moments_within_atomic_spheres_μB": {"Ag": 0.32}}, "structure": {"origin_choice": 2, "cell": {"a": 6.95, "c": 8.411}, "sites": [["Na", "4a", 0, 0.75, 0.125], ["Ag", "8d", 0, 0, 0.5], ["F", "16h", 0, 0.0595, 0.1964]], "relaxed_in": "r²SCAN", "starting_structure": "a calculated one from the Alexandria database"}, "ground_state": {"method": "r²SCAN", "program": "dft", "energy_above_hull_meV_per_atom": 54, "band_gap_eV": 0.0, "magnetic_order": "ferromagnetic", "kind_of_order_is_decided_in_this_method": false}, "notes_on_the_results": {"notes": ["The bands touch, cross or nearly do, so any gap is under 0.05 eV.", "The band edges aren't followed once the gap has closed, so how far the bands overlap or have crossed is unknown.", "It is a half-metal in HSE06: the majority spin has a gap of 4.06 eV, with the Fermi level about 1.2 eV above the gap's lower edge.", "In r²SCAN it is a half-metal too.", "The remaining notes are on the crystal's structure and ground state.", "Another structure of this formula, one built by analogy in space group P2_1/m, lies 38 meV per atom below the crystal.", "The magnetic order is undecided, since the lowest states are too close to rank with confidence."]}, "run_times": {"this_property": ["HSE06 single point with band energies (14 atoms, 5×5×5 k-mesh, bands at 10 k-points, spin-polarised): 1.8 min on 16 vCPUs (Intel Xeon).", "HSE06 single point with band energies (14 atoms, 5×5×5 k-mesh, bands at 10 k-points, spin-polarised): 63 s on 32 vCPUs (Intel Xeon).", "PBEsol+U single point, 2 runs (14 atoms, 16 k-points, spin-polarised): 5 to 8 s each on 4 vCPUs (Intel Xeon).", "PBEsol+U search for the lowest filling of the orbitals (14 atoms, 16 k-points, spin-polarised, light settings): 78 s on 4 vCPUs (Intel Xeon).", "Together these used 68 vCPU-minutes."]}}